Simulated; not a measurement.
{"formula": "Rb2SrUS4", "space_group": "P2/m", "property": "electric field gradients and quadrupole couplings", "method": {"name": "r²SCAN+rVV10", "program": "dft", "known_error": "In our tests on 74 crystals, none a known magnet or with a U, 83 quadrupole couplings lay typically 10% from the measured ones, but small ones can be far off, and in four salts with nearly degenerate d orbitals Fe's Mössbauer splittings were mostly 1.6 to 3 times too large."}, "notes": ["The gradients are for atoms at rest. Vzz is the tensor's principal value of largest size. A coupling is the size of eQVzz/h, for the isotope's tabulated quadrupole moment Q (Stone, IAEA, INDC(NDS)-0833, 2021). A site's number counts its element's sites in the structure's order.", "Spin–orbit coupling is left out, which can move the gradients at and beside U. In our tests it moved some heavy elements' by next to nothing, and Bi's in Bi₂Se₃ by over half.", "The gradients are those of the magnetic state, whose order, uneven filling of the orbitals or slight distortion can give a site a gradient or an asymmetry that the structure's symmetry forbids. Where it makes a site's atoms differ, the largest is given. An NQR line leaves out the hyperfine field of that order, which would split it.", "The remaining notes are on the crystal's structure and ground state.", "A partly filled 5f shell has several states in r²SCAN, and a calculation can end in one that is up to 0.1 eV per atom above the lowest, with another gap and another ranking of the magnetic orders.", "The ground state's moments on uranium are the spins alone, without the orbital moments that spin–orbit coupling brings. The real moments on uranium, and their order, may be quite different, or they may vanish.", "r²SCAN puts the filled 5f levels of uranium too high and the empty ones too low, so the real gap may be much wider than r²SCAN's.", "r²SCAN+rVV10 can choose the wrong magnetic order, or give one to a crystal that really has none."], "caution": "The crystal's structure or ground state is in some doubt; see the notes after the results.", "values": {"sites": {"Rb1": {"Vzz_1e21_V_per_m2": -4.42, "asymmetry": 0.23, "Vzz_axis": "at 42° to its shortest bond (to S)", "isotope": "87Rb", "quadrupole_coupling_size_MHz": 14.3, "highest_NQR_line_MHz": 7.2}, "Rb2": {"Vzz_1e21_V_per_m2": -6.55, "asymmetry": 0.38, "Vzz_axis": "at 41° to its shortest bond (to S)", "isotope": "87Rb", "quadrupole_coupling_size_MHz": 21.2, "highest_NQR_line_MHz": 10.8}, "Sr": {"Vzz_1e21_V_per_m2": 3.73, "asymmetry": 0.72, "isotope": "87Sr", "quadrupole_coupling_size_MHz": 27.5, "highest_NQR_line_MHz": 4.39}, "U": {"Vzz_1e21_V_per_m2": null}, "S1": {"Vzz_1e21_V_per_m2": -1.19, "asymmetry": 0.78, "isotope": "33S", "quadrupole_coupling_size_MHz": 1.99, "highest_NQR_line_MHz": 1.09}, "S2": {"Vzz_1e21_V_per_m2": -1.75, "asymmetry": 0.05, "isotope": "33S", "quadrupole_coupling_size_MHz": 2.93, "highest_NQR_line_MHz": 1.47}}}, "structure": {"cell": {"a": 7.315, "b": 4.223, "c": 7.949, "beta": 107.68}, "sites": [["Rb", "1a", 0, 0, 0], ["Rb", "1e", 0.5, 0.5, 0], ["Sr", "1f", 0, 0.5, 0.5], ["U", "1g", 0.5, 0, 0.5], ["S", "2m", 0.262, 0, 0.6983], ["S", "2n", 0.2873, 0.5, 0.3044]], "relaxed_in": "r²SCAN+rVV10", "starting_structure": "a calculated one from the Alexandria database"}, "ground_state": {"method": "r²SCAN+rVV10", "program": "dft", "energy_above_hull_meV_per_atom": 0, "magnetic_order": "ferromagnetic", "kind_of_order_is_decided_in_this_method": false}, "notes_on_the_results": {"notes": ["In 10²¹ V/m², Vzz comes out as +11.5 (asymmetry 0.47) at U. That isn't given as a value, since the f shell may be partly filled, and this calculation can't be relied on for which of its orbitals are filled.", "The remaining notes are on the crystal's structure and ground state.", "The magnetic order is undecided, since the lowest states are too close to rank with confidence."]}, "run_times": {"this_property": ["r²SCAN+rVV10 single point with electric field gradients (8 atoms, 160 k-points, spin-polarised): 2.1 min on 16 vCPUs (Intel Xeon)."]}}